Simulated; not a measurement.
{"formula": "InSiSe3", "space_group": "C2/m", "property": "point defect", "of": {"defect": "F on Se's site", "site": ["Se", "4i", 0.3118, 0, 0.3888]}, "method": {"name": "HSE06 supercell at one k-point, with the atoms held where r²SCAN+rVV10 left them after a search in PBEsol, and corrected for its size", "program": "VASP 6.6.1, with our DFT code for the band gap and the permittivities, and pydefect 0.10.1 for the correction"}, "notes": ["Charges from +1 to −1 were calculated, in a supercell of 50 atoms whose images lie 10.4 Å apart. There, at one mean-value k-point, away from Γ, VASP relaxed 13 defect structures with PBEsol, and then, with r²SCAN+rVV10, the best at each charge that the defect held. A relaxation stops, often at its first step in the second functional, once it is predicted to gain under 4 meV more in the first or 8 meV in the second, and that gain is counted. One that runs out of steps may have up to 50 meV left. The size correction (after Kumagai and Oba) uses a static permittivity of 8.6 to 19.3 by axis. Of three sites it is on the one that is lowest at a charge of +1, by 0.29 and 0.68 eV in PBEsol. Its other charges were started only there, and on another site its levels may differ.", "Only the nearest neighbours are listed, so longer bonds may be left out.", "A shallow level's depth isn't the hybrid's own, since the model takes its mass and permittivity from the study in r²SCAN."], "caution": "Some of these results are doubtful; see the notes after them.", "values": {"host_band_gap_eV": 1.25, "stable_charges": [1, 0], "transition_levels": [{"charges": "+1/0", "above_valence_band_eV": 1.23, "below_conduction_band_eV": 0.02, "kind": "shallow donor"}]}, "structure": {"cell": {"a": 13.063, "b": 3.724, "c": 10.424, "beta": 91.78}, "sites": [["In", "4i", 0.0912, 0, 0.4362], ["Si", "4i", 0.403, 0, 0.2054], ["Se", "4i", 0.1432, 0, 0.9197], ["Se", "4i", 0.3118, 0, 0.3888], ["Se", "4i", 0.4239, 0, 0.7574]], "relaxed_in": "r²SCAN+rVV10", "starting_structure": "a calculated one from the Alexandria database"}, "ground_state": {"method": "r²SCAN+rVV10", "program": "our DFT code", "energy_above_hull_meV_per_atom": 112, "magnetic_order": "none"}, "notes_on_the_results": {"notes": ["VASP then ran HSE06 on three of the defect's structures and on the perfect cell, with the atoms held. Those are the states that were stable in r²SCAN or might become so, and the hybrid hasn't tested any other charge. The valence-band top is the perfect cell's highest level, moved by r²SCAN's step from its k-point to the true top, and the gap of 1.3 eV is HSE06's by our DFT code.", "As the Fermi level rises through the gap, the defect's charge goes from +1 to 0. (+1/0) is shallow: no deeper state of its electron was found, and a hydrogen-like model with a calculated band mass of 0.29 free-electron masses binds it by roughly 0.021 eV. No negative state was found to be stable in the gap (though the crossing (+1/−1) lies only 0.14 eV inside the conduction band).", "Counting from the valence-band top, the study from r²SCAN+rVV10's energies, in the same gap, has (+1/0) shallow, about 0.021 eV from the conduction-band bottom by a hydrogen-like model; (0/−1) at 1.24 eV.", "At a charge of +1, it has 1 Si at 1.63 Å, where Se had 1 Si at 2.28 Å, and lies 0.7 Å off the site.", "In HSE06 some of the charge is in a band at a charge of 0, so that state is left out.", "These further numbers aren't settled. A state at a charge of 0 isn't counted, since some of the charge is in a band. If it is counted, then by HSE06's own states, at +1, 0 and −1, (+1/0) lies 0.17 eV below the conduction-band bottom. The energy of so spread an electron depends on the cell. At its one k-point, the perfect crystal's lowest empty level lies 0.07 eV above the conduction-band bottom, and the electron gains up to 0.10 eV by exchange with itself.", "The remaining notes are on the crystal's structure and ground state.", "The crystal lies 112 meV per atom above another structure of this formula, one built by analogy with a form of InSiTe₃, in space group P-31m.", "At its size, the gap in r²SCAN+rVV10 is typically 20 to 40% too narrow, by our tests, and can be under half the real one."], "on_the_method": {"known_error": "Twenty donors' levels were 0.13 eV from measured ones on average, but the eight deeper than 0.1 eV were 0.3 off and the worst 1.2."}}, "run_times": {"this_property": ["Our DFT code, r²SCAN single point, 2 runs (10 atoms): 14 s (40 k-points) and 23 s (160 k-points) on 4 vCPUs (AMD EPYC).", "Our DFT code, r²SCAN single point with band energies (10 atoms, 40 k-points, bands at 100 k-points): 13 s on 16 vCPUs (AMD EPYC).", "Our DFT code, r²SCAN single point with band energies, 2 runs (10 atoms, 40 k-points): 21 s (bands at 54 k-points) and 25 s (bands at 50 k-points) on 4 vCPUs (AMD EPYC).", "Our DFT code, HSE06 single point with band energies (10 atoms, 80 k-points, bands at 4 k-points): 3.2 min on 16 vCPUs (AMD EPYC).", "Our DFT code, r²SCAN single point with band energies (10 atoms, 96 k-points, bands at 4 k-points): 28 s on 4 vCPUs (Intel Xeon).", "Our DFT code, r²SCAN DFPT Γ-point phonons, permittivity and Born charges with their ground state (10 atoms, 96 k-points, further k-points of its own for the field's response): 44 s on 16 vCPUs (AMD EPYC).", "pydefect, finite-size charge corrections, 14 runs: 2 s each on 4 vCPUs (AMD EPYC), summing to 28 s.", "Its runs, timed or not, include those on the perfect crystal, and the semilocal search for the defect's structures."]}}